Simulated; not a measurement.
{"film": "amorphous In–Ga oxide (In:Ga = 1:1)", "defect": "one F in place of an O", "series": "F atoms in place of O in amorphous In–Ga oxide (In:Ga = 1:1), from site to site", "method": "Plane-wave PAW DFT in our DFT code, at the one k-point (¼, ¼, ¼) and at the film's own fixed lattice. r²SCAN found the structures, with the middle of a smooth cutoff at 330 eV in the searches and then at 540 eV. HSE06, DD-PBE0 and HISS are single points at those structures, at 510 eV. DD-PBE0 has 1/ε∞ = 0.275 of exact exchange, by the film's calculated ε∞, and HISS is a double range-separated hybrid. An even number of electrons was relaxed without spin, and then tested for a lower magnetic state in r²SCAN, but not in the hybrids. \"HSE06, relaxed\" is no single point, but has each structure converged again in HSE06. At each charge DFT relaxed starting structures about the site. Where a first round of those gave a form of the wanted sort, with an even number of electrons, a learned potential proposed more. The lowest form of that sort was taken, which needn't be the lowest in the cell. Where hops were searched, it then settled, step by step, into any lower minimum that it reaches with its charge kept, either over less than 0.2 eV or, if that minimum is no hop away, by a way no higher than its lowest hop. The film wasn't annealed about it. At +1 it's the ion F⁻ at the chosen O's site, or within 2.5 Å of it. At −1, r²SCAN searched for a form that traps two further electrons on metals, of which one lies within 4.2 Å of that site or of the ion. Where there is none, or the level (+1/−1) lies over the conduction edge, it's a shallow donor as far as this search shows, and any such trap is at most metastable. Its starts had the ion at or beside its site, so that form and level are for an ion that has had no time to diffuse away. Parting into a neutral vacancy and a distant ion is often lower, and is estimated apart, where both were calculated. That adds the vacancy's formation energy to that of the added ion that is its cell's lowest in r²SCAN, with no interaction or barrier. Charge 0 wasn't searched, since all three traps of one electron that we tested gave it to the band in a larger cell. A formation energy has the Fermi level at the same method's conduction edge, counts F from ½F₂ and O from ½O₂ at rest, and has Kumagai and Oba's correction for a charge's images. A level (q/q′) is the Fermi level at which those charges' lowest forms tie. Unless they say otherwise, levels are counted from the same method's conduction edge in the perfect cell, with its atoms at rest, so a positive one is in the band. The valence edge is that cell's highest filled level, and a level under it means that the holes would rather be in the band. Two charges' forms may lie at different places, and what is calculated from both then includes the energy of that move. The edges are from a 2×2×2 mesh through Γ. Electrons that spread over more than a quarter of the atoms are the band's, and give no value. Atoms' charges and spins, lengths and harmonic wavenumbers are r²SCAN's, the last with all but the defect's own atoms held. A free energy adds the ideal gases, those atoms' modes and an O₂'s spin states, less the chosen O's three modes for each O of the film that those atoms include or replace, and no other change in the film's vibrations or edges. To see whether the glass itself had relaxed, each of r²SCAN's forms was undone and relaxed, which can miss a gain. A form one hop away wasn't, and may include one. It's the end of a hop that was recorded, and others may end lower. In, Ga and Zn count as bonded to O, F or N within 2.65, 2.35 and 2.5 Å, and to Cl within 0.35 more. Two anions are bonded within 2.1 Å, or 2.3 with Cl. A metal's count of O leaves out an added O₂. Its bond to O is broken or made if it passes that length by 0.15 Å on both sides. Coordinates are in Å from the middle of the defect's anions, or from the O that has most of a lone hole, as are a form's distances to the chosen site and to other forms. The film's change leaves out any atom that is added or taken out, with its bonds.", "film's_making": "The film is modelled by 8 cubic, periodic and stoichiometric cells of 180 atoms, with no surface and no hydrogen of their own. A learned potential cooled each from a melt, at 10 K/ps from 1,900 to 700 K, at no pressure. r²SCAN relaxed the cells to zero pressure, though a cube keeps a shear stress of about 1 GPa, and aged them: it put a vacancy (neutral, and +2) or a proton at each O, or a hydride beside each metal atom, relaxed, undid that and relaxed again, and kept any form that was over 0.04 eV lower with no O–O or metal–metal bond. A wider search can still find lower ones. A sputtered or ALD film isn't made so, and its structure may differ.", "known_errors": "At 30 sites of ten such defects in three compositions, r²SCAN's search was repeated with up to twice the starts and other random shakes. Of their 55 forms, 51 kept their energy within 0.05 eV. The other four differed by 0.3 to 0.5 eV (20 to 35% of r²SCAN's mean gap), two each way, so a search can miss a lower form. The two that fell were among the five traps beside F or Cl, so the level (+1/−1) may well be too high, there by 0.15 eV. In cells four times as large, relaxed again in r²SCAN at the lower cutoff and with no new search, 55 formation energies moved by 0.13 eV, and 39 levels by 0.12 (root mean squares; both about 9% of that gap). Those of charged added O, of two holes and of two trapped electrons moved by up to 0.5. At the same structures, 16 r²SCAN levels differed in VASP by 0.04 eV, and 47 formation energies by 0.08 (root mean squares; 3 and 6% of that gap). From each method's conduction edge, 27 two-electron levels of added O, and of N, F or Cl in an O's place, lay on average 0.60 eV higher in r²SCAN than in the RPA with G₀W₀'s edge, and 0.42 higher in HSE06 (20 and 14% of G₀W₀'s gap). DD-PBE0's and HISS's differed from the RPA's by 2 and 4% of it (root mean squares).", "lab_check": "No energy or level of this defect in an amorphous film was compared with a measurement, so those and their trends with composition are unchecked. In crystals, the enthalpies of making ZnF₂ and GaF₃ from their metals' oxides and F₂, with O₂ given off, were compared with measured ones, at 298 K and with r²SCAN's harmonic modes. HSE06's were 2.5% off (0.05 eV for each F; a root mean square), within our bar of 0.2 eV, r²SCAN's and DD-PBE0's 3%, and HISS's 6%. In crystalline In₂O₃ and ZnO, r²SCAN's search found no form that traps further electrons. That agrees with measured films of In₂O₃ and (Mg,Zn)O, in which F is a shallow donor, though most of their F gives no carrier. HSE06's gap of amorphous InGaZnO₄ is 21% under measured ones, and DD-PBE0's and HISS's are 8 to 9% over.", "cell": {"atoms": "In36 Ga36 O108", "side_Å": 13.14, "film's_density_g/cm³": 6.02}, "site": "cell 1, site 124 (InGa2), an O that was chosen at random, apart from its cell's others", "that_O_in_the_perfect_film": {"its_metals_(and_how_many_O_each_has)": "Ga at 1.90 Å (4 O), Ga at 1.92 Å (5 O), In at 2.24 Å (6 O)", "Bader_charge_e": -1.3, "electron's_potential_energy_over_the_mean_at_O_eV": -0.16, "atoms_within_3.5_Å_of_it_xyz": "O 0.00 0.00 0.00; Ga -1.07 -1.39 -0.74; Ga -0.08 1.64 -0.99; In 1.94 -0.33 1.07; Ga -0.43 1.49 2.29; O -0.73 2.62 0.78; O 0.43 0.92 -2.69; O -2.20 -0.52 -1.91; O 1.38 1.69 2.07; O 0.03 -2.27 -2.01; O -0.58 -0.16 3.09; O 2.36 -2.20 0.05; O 1.40 2.79 -0.95; O -1.83 -2.70 0.38; O 3.23 0.57 -0.36; O -2.90 -0.66 1.70"}, "cell's_gap_eV": {"r²SCAN": 1.6, "HSE06": 2.63, "DD-PBE0": 3.58, "HISS": 3.61, "HSE06, relaxed": 2.66}, "calculated_static_permittivity_in_the_correction": 12.9, "charges": [{"charge": "+1", "starting_structures": "35", "it_is": "a fluoride ion", "its_anions": [{"atom": "F", "its_metals_(and_how_many_O_each_has)": "Ga at 1.92 Å (4 O), In at 2.19 Å (5 O)", "Bader_charge_e": -0.8}], "from_the_chosen_site_Å": 0.71, "film's_change": {"furthest_move": "O by 1.17 Å", "move_over_0.5_Å": "2 O", "bonds_broken": "2 In–O", "bonds_made": "2 Ga–O"}, "atoms_within_3.5_Å_xyz": "F 0.00 0.00 0.00; Ga -1.54 -0.79 -0.83; In 2.02 0.10 0.84; O -1.79 0.84 -1.74; O -0.99 0.27 2.58; Ga -0.49 2.26 -1.57; Ga -0.59 1.95 1.91; O 2.27 -1.71 -0.29; O -0.45 -1.66 -2.36; O 1.24 1.97 1.78; O -2.99 -0.31 0.42; O -0.89 2.97 0.34; O -2.07 -2.51 -0.14; O 1.72 -1.54 2.32; O 3.09 1.07 -0.72", "its_own_atoms'_wavenumbers_cm⁻¹": [443, 215, 159], "formation_energy_eV": {"r²SCAN": -1.05, "HSE06": -0.93, "DD-PBE0": -0.56, "HISS": -0.61, "HSE06, relaxed": -0.9}, "of_which_the_images'_correction_in_r²SCAN_eV": 0.08, "to_add_for_a_free_energy_eV": {"against": "1 bar of F₂ and 0.2 bar of O₂"}}, {"charge": "−1", "starting_structures": "41, of which 26 shared their charge with a band, or had no bond to hold it", "it_is": "a fluoride ion, with two electrons trapped near it", "its_anions": [{"atom": "F", "its_metals_(and_how_many_O_each_has)": "Ga at 1.94 Å (4 O), In at 2.23 Å (5 O)", "Bader_charge_e": -0.81}], "trapped_electrons": {"of_the_highest_filled_level": "Ga with 3 O has 23% (and gains 0.76 e), In with 4 O has 13% (and gains 0.46 e)", "closest_of_those_metals": "Ga–In at 2.68 Å, against 3.78 in the perfect film"}, "from_the_chosen_site_Å": 0.92, "film's_change": {"furthest_move": "In by 1.62 Å", "move_over_0.5_Å": "3 In, 7 O and 2 Ga", "bonds_broken": "6 In–O and 2 Ga–O", "bonds_made": "5 In–O and 2 Ga–O"}, "atoms_within_3.5_Å_xyz": "F 0.00 0.00 0.00; Ga -1.47 -0.74 -1.02; In 2.10 0.24 0.72; O -0.87 0.39 2.53; O -0.13 -1.25 -2.40; Ga -0.48 2.05 1.82; O -2.81 -0.11 0.28; Ga -0.22 2.62 -1.33; O 1.35 2.04 1.67; O 2.53 -1.51 -0.41; O -1.98 -2.40 -0.22; O -1.06 2.94 0.32; O 1.94 -1.37 2.21; In -0.27 0.73 -3.22; O -2.27 0.33 -2.42", "its_own_atoms'_wavenumbers_cm⁻¹": [389, 247, 150], "trapped_electrons'_Kohn–Sham_level_from_the_conduction_edge_eV": {"r²SCAN": -0.38, "HSE06": -0.96, "DD-PBE0": -1.8, "HISS": -1.51, "HSE06, relaxed": -1.03}, "formation_energy_eV": {"r²SCAN": 0.83, "HSE06": 0.56, "DD-PBE0": 0.14, "HISS": 0.14, "HSE06, relaxed": 0.53}, "of_which_the_images'_correction_in_r²SCAN_eV": 0.08, "to_add_for_a_free_energy_eV": {"against": "1 bar of F₂ and 0.2 bar of O₂"}}], "between_the_charges'_forms_in_r²SCAN_Å": {"+1 and −1": 0.3}, "levels_from_the_conduction_edge_eV": {"(+1/−1)": {"r²SCAN": 0.94, "HSE06": 0.74, "DD-PBE0": 0.35, "HISS": 0.38, "HSE06, relaxed": 0.71}}, "stablest_of_these_charges_at_the_conduction_edge,_before_any_hop": {"r²SCAN": "+1", "HSE06": "+1", "DD-PBE0": "+1", "HISS": "+1", "HSE06, relaxed": "+1"}, "those_methods_agree_on_it": true, "notes": ["At charge +1, this is the form into which it settled while its hops were searched, 0.05 eV under the first search's lowest in r²SCAN. ", "At charge −1, in r²SCAN, the highest filled level lies within 0.55 eV of the conduction edge, so in a larger cell the band may take its electrons.", "In r²SCAN, HSE06, DD-PBE0, HISS and relaxed HSE06 it's a shallow donor here, unless the ion can leave its site behind, and this form at −1 is at most metastable."], "note_on_the_runs": "A run of rough relaxations has up to four, with the time of all and the steps of the longest.", "run_times": ["rough r²SCAN relaxations of a search, in our DFT code, 39 runs (180 atoms): 81 to 3,334 s each on 4 vCPUs (AMD EPYC, Intel Xeon).", "relaxations with a learned potential, and not DFT (180 atoms): 6 s on one shared H100.", "r²SCAN relaxation and single point, in our DFT code, 6 runs (180 atoms): 164 to 761 s each on 8 vCPUs (AMD EPYC, Intel Xeon).", "single points in HSE06, DD-PBE0, HISS, with the search for lower states, in our DFT code, 2 runs (180 atoms): 711 to 2,355 s each on 16 vCPUs (AMD EPYC, Intel Xeon).", "HSE06 relaxation and single point, in our DFT code, 2 runs (180 atoms): 23 to 30 s each on one H100.", "r²SCAN force constants by finite differences, in our DFT code, 4 runs (180 atoms): 172 to 332 s each on 8 vCPUs (AMD EPYC, Intel Xeon).", "HSE06 relaxation and single point, in our DFT code (180 atoms): 645 s on 16 vCPUs (AMD EPYC).", "the molecule F₂ in each method, with its modes, in our DFT code (2 atoms): 213 s on 8 vCPUs (Intel Xeon).", "the molecule O₂ in each method, in our DFT code (2 atoms): 256 s on 8 vCPUs (AMD EPYC).", "single points in HSE06, DD-PBE0, HISS, with the search for lower states, in our DFT code (180 atoms): 43 s on one H100.", "rough r²SCAN relaxations of a search, in our DFT code (180 atoms): 9 s on one H200.", "r²SCAN relaxation and single point, in our DFT code (180 atoms): 14 s on one H200.", "single points in HSE06, DD-PBE0, HISS, with the search for lower states, in our DFT code (180 atoms): 38 s on one H200.", "HSE06 relaxation and single point, in our DFT code (180 atoms): 20 s on one H200.", "single points in r²SCAN, HSE06, DD-PBE0, HISS, with the search for lower states, in our DFT code (180 atoms): 132 s on one H200.", "single points in HSE06, with the search for lower states, in our DFT code (180 atoms): 41 s on one H200."]}